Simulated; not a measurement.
{"formula": "Pr2O3", "space_group": "P-3m1", "property": "the band gap in LAK, TASK, mTASK or HLE17, semilocal stand-ins for a hybrid", "method": {"name": "a meta-GGA made for gaps, starting from the crystal as relaxed in r²SCAN", "program": "VASP 6.6.1", "settings": {"functional": "HLE17"}, "run_in": "HLE17", "in_general": "Each meta-GGA is self-consistent on the ground state's structure and magnetic order, without spin–orbit coupling. In our tests against measured gaps, mean errors for s–p semiconductors and wide-gap insulators were: TASK +0.1 and −0.5 eV, mTASK +0.4 and +0.5, LAK −0.2 and −2.4, HLE17 −0.3 and −1.7, and r²SCAN −0.6 and −2.5. All were low for oxides with empty d shells, and TASK averaged −0.7 in oxides and fluorides. VASP gives the levels, and our own scripts find the band edges. Any check in GPAW calls Libxc through a wrapper of our own for LAK and HLE17, and makes some of its PAW files afresh.", "caveats": ["HLE17's authors scaled its exchange and correlation empirically, partly to match semiconductors' measured band gaps, and this crystal may have been among those used.", "A structure of 1926 has it in P321. This is the accepted one, in P-3m1.", "Our PAW files hold the 4f electrons of Pr in the core, as those of a trivalent ion, so its 4f moments and levels are left out unless a method treats that shell by name."]}, "values": {"band_gap_in_HLE17_in_eV": 4.61, "excess_of_the_least_direct_gap_over_the_band_gap_in_HLE17_in_eV": 0.34}, "structure": {"cell": {"a": 3.895, "c": 6.087}, "sites": [["Pr", "2d", "1/3", "2/3", 0.2475], ["O", "1a", 0, 0, 0], ["O", "2d", "1/3", "2/3", 0.6453]], "relaxed_in": "r²SCAN", "starting_structure": "a calculated one from the Materials Project"}, "notes_on_the_results": {"notes": ["Band gap in HLE17, by VASP, on the structure that r²SCAN gave: 4.61 eV, indirect, from Γ to K. The least direct gap is 4.95 eV, at a point near k = (0.35, 0, 0.1). Here k is in the reciprocal axes of the conventional cell.", "Band gap in r²SCAN itself, by our DFT code in the ground state: 4.17 eV, indirect, from Γ to K."]}, "run_times": {"this_calculation": ["VASP, HLE17 ground state and band-edge search (5 atoms, 144 k-points): 59 s on 16 vCPUs (AMD EPYC)."]}}